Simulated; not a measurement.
{"formula": "IrV5Te12", "space_group": "Cm", "property": "orbital make-up of the electronic states", "method": {"name": "r²SCAN+rVV10, with Löwdin's projections of the states", "program": "our DFT code", "known_error": "In our tests on 61 crystals, our DFT code and VASP agreed within 0.05 eV on a centre and 1 point on a share nine times in ten, but another choice of orbitals often changes a share by 10 to 60% of itself, and typically moves a centre by 0.1 eV, or by 0.3 for an early metal's d and 0.7 for a metal's p."}, "notes": ["Our DFT code projects the states on free atoms' orbitals, made orthogonal by Löwdin's method, and our own script averages over energy, so counts and shares are approximate.", "A shell's centre is the mean energy of the middle 80% of its filled states, over all its element's atoms, and its marks are the means around their 10% and 90% points. Its count includes its share of the bonds, so a formally empty shell has one too.", "Energies are from the Fermi level, and states are counted down to −12 eV, or −17 for V 3d, Te 5s and Te 5p. A shell may have gaps between its marks, so its centre is a mean and needn't be a level. Weight in a distant band can pull a mark far out, and the centre too.", "Densities of states are of both spins, and are converged to about 5%, except beside narrow peaks and in dips. Those at the Fermi level are averaged over about 0.1 eV, so beside a steep edge they take in its tail.", "The rest of the states lies in shells that aren't named, such as most elements' outer s, or in no orbital, as between the atoms. Most metals' empty p shells aren't projected on, so their neighbours' counts and shares take in part of that weight.", "These states are calculated without spin–orbit coupling, which would split Ir 5d and Te 5p.", "The remaining notes are on the crystal's structure and ground state.", "r²SCAN+rVV10 can give a metal moments that are too large, or that the real one lacks, and can choose the wrong order."], "caution": "The crystal's structure or ground state is in some doubt; see the notes after the results.", "structure": {"cell": {"a": 6.201, "b": 11.401, "c": 13.423, "beta": 98.74}, "sites": [["Ir", "2a", 0, 0, 0], ["V", "2a", 0.458, 0, 0.5016], ["V", "4b", 0.4166, 0.1666, 0.0009], ["V", "4b", 0.4593, 0.3334, 0.5004], ["Te", "2a", 0.0802, 0, 0.3744], ["Te", "2a", 0.2632, 0, 0.8659], ["Te", "2a", 0.6665, 0, 0.1109], ["Te", "2a", 0.8367, 0, 0.6273], ["Te", "4b", 0.0806, 0.3344, 0.374], ["Te", "4b", 0.1465, 0.1683, 0.1309], ["Te", "4b", 0.2532, 0.3425, 0.8827], ["Te", "4b", 0.3373, 0.1678, 0.6276]], "relaxed_in": "r²SCAN+rVV10", "starting_structure": "a calculated one from the Alexandria database"}, "values": {"filled_shells": {"Ir 5d": {"electrons_per_atom": 8.1, "centre_eV": -3.08, "lower_mark_eV": -5.3, "upper_mark_eV": -1.0}, "V 3d": {"electrons_per_atom": 3.9, "centre_eV": -1.73, "lower_mark_eV": -4.4, "upper_mark_eV": -0.4}, "Te 5s": {"electrons_per_atom": 1.9, "centre_eV": -11.23, "lower_mark_eV": -12.3, "upper_mark_eV": -7.8}, "Te 5p": {"electrons_per_atom": 4.3, "centre_eV": -2.86, "lower_mark_eV": -5.0, "upper_mark_eV": -0.9}}, "states_at_the_fermi_level_per_eV_per_atom": 0.34, "mean_states_per_eV_per_atom_in_ranges_from_the_fermi_level": {"−1.5 to 0 eV": 0.79, "−0.3 to 0 eV": 0.47, "0 to 0.3 eV": 0.33, "0 to 1.5 eV": 0.52}, "shares_at_the_fermi_level_percent": {"Te 5p": 53, "V 3d": 40, "Ir 5d": 3, "Te 5s": 1, "the rest": 3}, "states_at_the_fermi_level_per_eV_per_atom_of_its_element": {"Ir 5d": 0.18, "V 3d": 0.49, "Te 5s": 0.006, "Te 5p": 0.27}}, "ground_state": {"method": "r²SCAN+rVV10", "program": "our DFT code", "energy_above_hull_meV_per_atom": 101, "magnetic_order": "ferromagnetic", "kind_of_order_is_decided_in_this_method": false}, "notes_on_the_results": {"notes": ["Within 1.5 eV of the Fermi level the density of states, per eV and atom and averaged over about 0.1 eV, is highest (1.18) at the lower end of that range. Within 1.5 eV of the Fermi level it is lowest (0.32) at +0.15 eV.", "The remaining notes are on the crystal's structure and ground state.", "The crystal's relaxation began in space group C2/m with 18 atoms in the primitive cell, and didn't keep that symmetry.", "The magnetic order is undecided, since the lowest states are too close to rank with confidence."]}, "run_times": {"this_property": ["Our DFT code, r²SCAN+rVV10 single point with density of states (36 atoms, 147 k-points, 432-point k-mesh for the density of states, spin-polarised): 47 min on 16 vCPUs (Intel Xeon)."]}}